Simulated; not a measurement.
{"material": "amorphous SiO₂/largely crystalline HfO₂ with an oxide layer of 75% Eu and 25% Pr", "family": "dipole layers between amorphous silica and largely crystalline hafnia", "design": {"dopant": "Eu", "codopant": "Pr", "share": 25}, "added_cations_1e14_per_cm2": {"Eu": 5.44, "Pr": 1.81}, "method": "Learned potentials made this structure. NEP89 quenched the two films, and PET-MAD relaxed them, and then, with every mass set to 25 u, melted the middle of the stack at 5000 K, held it at 3200 K for 4.5 ps, cooled it to 1400 K in 9 ps and then to 100 K, and relaxed it. r²SCAN in VASP at 420 eV (PAW, Γ point, dipole correction) then relaxed it for up to 12 steps, towards 0.12 eV/Å. Atoms tagged 0 stayed where the potentials put them, and those tagged 2 moved as one body. A threshold shift is the vacuum step of a blank, which is the same stack with a layer of HfO₂, less this stack's. The learned potential is poor for open 4f shells, so it melted Y in place of Eu, and only the DFT relaxation tells the two apart. There Eu is trivalent, with its 4f electrons held in the core, so their levels are left out of the gap. The learned potential is poor for open 4f shells, so it melted La in place of Pr, and only the DFT relaxation tells the two apart. There Pr is trivalent, with its 4f electrons held in the core, so their levels are left out of the gap. Our DFT code has no PAW file of Eu, Gd or Yb with 4f in the core, so VASP calculated these cells. The undoped ones are our DFT code's.", "check_against_measurements": "This method missed its check: for six elements, differences between mean shifts were 0.32 V off, where 0.25 was allowed and predicting no change gives 0.44. That supports a large change's direction, and not its size. The other quantities are unchecked. No measured shift was compared for Eu. No measured shift was compared for Pr.", "limits": "There is no silicon channel, gate metal or fixed charge, and the layer was put at the interface by hand. The potentials have no explicit long-range electrostatics. PET-MAD's energies favour large dipoles more than r²SCAN's do, so it probably exaggerates differences between layers. The slab's free faces can set its gap. The melt's height is fixed by an assumed volume for each oxide, which the added thickness mostly repeats.", "note": "This is one small glass. Its step scatters from glass to glass by 0.6 to 1.2 V, depending on the layer, so only the mean of many is a prediction. A state's shares are of its weight inside VASP's PAW spheres, and another division would give other shares.", "caution": "Some of these results are doubtful; see the notes after them.", "zero_of_the_shifts": "The blank only adds HfO₂ to HfO₂, which should shift nothing, yet its vacuum step lies 0.26 ± 0.05 V from that of the stack with no layer, for an unknown cause. So the zero of these shifts is unsure by about that much, and those from the blank were mostly more negative than the measured ones.", "threshold_shift_of_all_cells_V": {"mean": -0.383, "standard_error": 0.066, "cells": 128, "mean_from_the_stack_with_no_layer": -0.118}, "r2SCAN": {"vacuum_step_hafnia_less_silica_eV": -0.948, "slab_gap_eV": 3.749, "highest_filled_state_shares": {"Si": 0.0, "O": 0.92, "Hf": 0.07, "Eu": 0.01, "Pr": 0.0}, "lowest_empty_state_shares": {"Si": 0.0, "O": 0.19, "Hf": 0.79, "Eu": 0.01, "Pr": 0.0}, "threshold_shift_V": -1.027, "largest_force_left_eV_per_angstrom": 0.102, "dopants": {"Eu": {"effective_coordination_number": 6.16, "oxygen_bond_angstrom": 2.35, "share_of_its_oxygens_on_Si": 0.55, "share_of_its_oxygens_on_Hf": 0.55}, "Pr": {"effective_coordination_number": 5.89, "oxygen_bond_angstrom": 2.481, "share_of_its_oxygens_on_Si": 0.71, "share_of_its_oxygens_on_Hf": 0.36}}, "Si_O_Si_bridges": 39, "oxygens_on_one_Si": 18, "O_O_bonds": 0}, "structure_from_the_learned_potentials": {"cell_angstrom": [10.5, 10.5, 29.0], "elements": "Si Si O O O Si O Si Si O O Si O O Si O O O O O O Si O O Si Si Si Si O O O Si O O O O Si O Si O O O O O Si O O O Si O O Si O Si O O Si O O O Si O Si O O O O O Si O Si O O O O Hf O Hf O Hf O O Hf O Hf Hf O O Hf O O O Hf O Hf O Hf O O O Hf O Hf O Hf Hf O Hf O O O O O O O O O O O O Hf O O O O Hf Hf O O Hf O O O Hf Hf Hf O Hf O O Hf O O O O Eu Eu O O Pr O O Eu O Eu Eu O O Eu O O Pr O O", "tags": "01101100010001111011011010111101100111011111110010010011101000001100010021211111222212222112121221111122111221211121212122121212122221222111221111111111111111111111", "positions_angstrom": [[5.265, 9.789, 6.134], [7.584, 5.751, 9.206], [2.144, 5.111, 13.243], [4.364, 3.748, 6.539], [8.632, 5.195, 10.326], [1.641, 4.308, 14.569], [2.082, 4.79, 7.189], [4.171, 7.804, 8.147], [0.012, 1.104, 6.861], [3.759, 9.514, 11.789], [4.382, 6.175, 7.866], [0.307, 8.926, 5.869], [2.952, 1.602, 7.344], [0.655, 3.137, 14.074], [8.114, 8.858, 13.53], [8.808, 5.086, 15.758], [0.897, 2.512, 17.502], [5.263, 8.869, 7.511], [9.894, 3.06, 11.039], [1.287, 10.446, 11.79], [6.665, 4.502, 8.659], [3.693, 7.939, 11.291], [1.779, 2.913, 9.093], [0.81, 10.486, 5.972], [10.308, 1.755, 14.278], [8.231, 9.89, 6.106], [1.264, 6.122, 12.301], [6.47, 6.864, 11.745], [2.908, 3.646, 15.366], [0.656, 0.475, 14.802], [0.596, 0.721, 8.359], [4.475, 3.919, 14.946], [8.385, 10.461, 17.531], [3.448, 6.298, 5.498], [4.139, 8.991, 5.208], [8.428, 7.816, 14.76], [2.792, 0.288, 11.351], [7.492, 2.297, 10.147], [2.056, 1.378, 8.677], [2.257, 7.385, 11.812], [7.053, 8.244, 12.431], [0.22, 6.856, 13.241], [6.676, 6.766, 10.13], [4.553, 3.5, 13.392], [10.091, 4.438, 10.28], [6.085, 1.55, 12.612], [1.498, 8.148, 5.078], [10.365, 4.466, 8.665], [8.328, 3.546, 15.768], [6.758, 9.815, 5.447], [2.825, 8.132, 7.289], [6.269, 3.124, 9.539], [8.307, 6.558, 7.958], [2.994, 7.885, 5.681], [3.887, 8.009, 9.703], [2.829, 0.478, 9.742], [4.873, 2.504, 12.172], [8.932, 0.849, 6.498], [9.344, 8.597, 9.621], [9.318, 9.075, 5.18], [3.603, 5.219, 6.759], [0.397, 2.699, 6.75], [4.455, 2.186, 7.145], [5.073, 0.924, 6.308], [5.308, 3.433, 10.885], [0.72, 5.391, 10.98], [5.297, 2.321, 8.544], [10.45, 8.149, 7.287], [1.056, 3.74, 7.859], [4.855, 7.082, 11.977], [9.045, 8.014, 8.117], [8.076, 9.159, 7.539], [2.065, 5.673, 23.862], [5.285, 3.071, 16.032], [9.06, 5.673, 23.859], [9.655, 1.586, 17.659], [3.516, 1.568, 12.029], [4.06, 9.047, 19.276], [8.764, 6.97, 19.99], [7.411, 3.522, 19.321], [9.054, 2.864, 23.918], [2.059, 0.423, 23.868], [0.311, 1.715, 23.496], [0.315, 0.461, 21.913], [0.376, 9.261, 19.496], [9.067, 9.552, 22.399], [9.065, 0.424, 23.87], [0.311, 3.188, 22.11], [3.812, 6.963, 23.494], [4.853, 5.481, 15.043], [5.688, 7.983, 15.579], [5.562, 8.113, 23.922], [7.105, 7.097, 19.021], [5.558, 0.423, 23.855], [1.922, 9.994, 16.323], [7.32, 0.456, 21.912], [2.063, 4.301, 22.391], [6.567, 5.223, 18.612], [1.883, 4.803, 19.875], [3.637, 3.046, 18.673], [4.64, 1.565, 17.131], [5.826, 0.194, 16.378], [9.058, 4.298, 22.393], [7.298, 5.709, 21.912], [10.397, 5.825, 19.816], [4.448, 1.821, 20.125], [0.472, 7.526, 18.692], [5.555, 4.303, 22.395], [2.065, 2.865, 23.919], [6.46, 9.035, 18.412], [2.062, 8.115, 23.92], [3.204, 8.78, 17.467], [5.493, 10.163, 20.369], [6.131, 1.741, 18.931], [7.317, 8.434, 22.11], [9.012, 4.326, 20.257], [5.558, 5.671, 23.873], [8.044, 3.129, 17.342], [3.8, 0.454, 21.907], [2.236, 9.275, 20.251], [5.563, 9.544, 22.391], [5.555, 2.863, 23.919], [2.977, 8.978, 14.646], [3.813, 8.43, 22.102], [0.585, 10.437, 17.931], [3.807, 1.714, 23.488], [7.208, 9.117, 16.387], [3.809, 3.177, 22.094], [5.543, 3.67, 20.384], [7.312, 6.962, 23.496], [0.315, 8.434, 22.1], [0.317, 5.71, 21.907], [7.305, 3.183, 22.1], [1.799, 4.244, 17.751], [0.315, 6.967, 23.49], [2.064, 9.551, 22.393], [3.817, 5.706, 21.911], [7.406, 0.092, 19.467], [3.745, 0.542, 18.734], [3.334, 0.869, 15.831], [7.308, 1.717, 23.49], [9.067, 8.113, 23.922], [5.019, 7.298, 19.621], [9.356, 2.218, 15.596], [7.009, 5.628, 12.612], [10.08, 6.745, 16.477], [7.001, 6.018, 14.785], [10.486, 5.072, 18.005], [8.008, 7.373, 17.246], [4.954, 10.3, 14.195], [9.034, 9.637, 20.239], [3.28, 5.688, 17.567], [0.921, 8.889, 13.546], [7.339, 9.987, 14.404], [7.925, 3.071, 12.265], [4.186, 5.276, 19.476], [9.388, 9.36, 12.698], [1.197, 5.307, 15.762], [3.652, 7.154, 15.943], [8.701, 1.771, 19.409], [9.308, 1.543, 13.049], [9.57, 0.12, 10.741], [0.76, 8.439, 15.773], [7.386, 3.598, 14.469]]}, "structure_after_r2SCAN": {"cell_angstrom": [10.5, 10.5, 29.0], "elements": "Si Si O O O Si O Si Si O O Si O O Si O O O O O O Si O O Si Si Si Si O O O Si O O O O Si O Si O O O O O Si O O O Si O O Si O Si O O Si O O O Si O Si O O O O O Si O Si O O O O Hf O Hf O Hf O O Hf O Hf Hf O O Hf O O O Hf O Hf O Hf O O O Hf O Hf O Hf Hf O Hf O O O O O O O O O O O O Hf O O O O Hf Hf O O Hf O O O Hf Hf Hf O Hf O O Hf O O O O Eu Eu O O Pr O O Eu O Eu Eu O O Eu O O Pr O O", "tags": "01101100010001111011011010111101100111011111110010010011101000001100010021211111222212222112121221111122111221211121212122121212122221222111221111111111111111111111", "positions_angstrom": [[5.265, 9.789, 6.134], [7.584, 5.751, 9.199], [2.194, 5.037, 13.149], [4.364, 3.748, 6.539], [8.619, 5.157, 10.324], [1.688, 4.181, 14.444], [2.082, 4.79, 7.189], [4.171, 7.804, 8.147], [0.012, 1.104, 6.861], [3.721, 9.515, 11.759], [4.382, 6.175, 7.866], [0.307, 8.926, 5.869], [2.952, 1.602, 7.344], [0.76, 2.983, 13.91], [8.129, 8.903, 13.424], [8.838, 5.026, 15.597], [0.959, 2.395, 17.339], [5.263, 8.869, 7.511], [9.91, 3.021, 10.983], [1.259, 10.516, 11.689], [6.665, 4.502, 8.659], [3.68, 7.935, 11.278], [1.784, 2.912, 9.094], [0.81, 10.486, 5.972], [10.302, 1.69, 14.165], [8.231, 9.89, 6.106], [1.28, 6.061, 12.261], [6.453, 6.841, 11.721], [2.963, 3.572, 15.265], [0.59, 0.384, 14.734], [0.596, 0.721, 8.359], [4.529, 3.907, 14.889], [8.431, 10.465, 17.363], [3.448, 6.298, 5.498], [4.139, 8.991, 5.208], [8.551, 7.921, 14.67], [2.784, 0.303, 11.299], [7.553, 2.214, 10.027], [2.056, 1.378, 8.677], [2.249, 7.352, 11.783], [7.014, 8.208, 12.44], [0.221, 6.752, 13.217], [6.674, 6.771, 10.108], [4.648, 3.449, 13.349], [10.09, 4.42, 10.262], [6.06, 1.433, 12.507], [1.498, 8.148, 5.078], [10.365, 4.466, 8.665], [8.334, 3.5, 15.659], [6.758, 9.815, 5.447], [2.825, 8.132, 7.289], [6.326, 3.091, 9.491], [8.307, 6.558, 7.958], [2.994, 7.885, 5.681], [3.876, 8.007, 9.695], [2.874, 0.466, 9.691], [4.891, 2.452, 12.117], [8.932, 0.849, 6.498], [9.335, 8.62, 9.603], [9.318, 9.075, 5.18], [3.603, 5.219, 6.759], [0.397, 2.699, 6.75], [4.455, 2.186, 7.145], [5.073, 0.924, 6.308], [5.429, 3.404, 10.879], [0.732, 5.364, 10.932], [5.297, 2.321, 8.544], [10.45, 8.149, 7.287], [1.056, 3.74, 7.859], [4.838, 7.069, 11.955], [9.045, 8.014, 8.117], [8.076, 9.159, 7.539], [2.075, 5.698, 23.666], [5.322, 3.126, 16.037], [9.071, 5.698, 23.663], [9.684, 1.549, 17.533], [3.491, 1.601, 11.957], [4.05, 9.071, 19.137], [8.832, 6.983, 19.716], [7.422, 3.501, 19.173], [9.064, 2.888, 23.722], [2.07, 0.447, 23.672], [0.322, 1.739, 23.3], [0.326, 0.486, 21.717], [0.368, 9.177, 19.346], [9.078, 9.577, 22.203], [9.076, 0.449, 23.674], [0.321, 3.212, 21.914], [3.823, 6.987, 23.299], [4.846, 5.481, 14.953], [5.678, 8.068, 15.395], [5.573, 8.137, 23.726], [7.129, 7.094, 18.836], [5.568, 0.447, 23.659], [1.959, 10.016, 16.19], [7.331, 0.48, 21.716], [2.074, 4.325, 22.195], [6.599, 5.212, 18.478], [1.885, 4.747, 19.758], [3.619, 3.021, 18.528], [4.677, 1.547, 17.01], [5.874, 0.21, 16.27], [9.068, 4.323, 22.197], [7.309, 5.734, 21.716], [10.438, 5.766, 19.635], [4.45, 1.843, 19.97], [0.569, 7.45, 18.55], [5.566, 4.327, 22.199], [2.075, 2.89, 23.723], [6.564, 9.04, 18.266], [2.073, 8.14, 23.724], [3.259, 8.823, 17.322], [5.514, 10.149, 20.193], [6.144, 1.737, 18.778], [7.328, 8.458, 21.914], [9.015, 4.335, 20.091], [5.568, 5.695, 23.677], [8.08, 3.103, 17.233], [3.811, 0.478, 21.711], [2.228, 9.29, 20.078], [5.574, 9.569, 22.195], [5.566, 2.888, 23.723], [2.998, 9.083, 14.465], [3.824, 8.454, 21.906], [0.576, 10.349, 17.788], [3.818, 1.738, 23.292], [7.234, 9.149, 16.25], [3.82, 3.202, 21.898], [5.564, 3.642, 20.218], [7.322, 6.987, 23.3], [0.326, 8.458, 21.904], [0.328, 5.735, 21.712], [7.316, 3.208, 21.904], [1.829, 4.139, 17.612], [0.326, 6.991, 23.294], [2.075, 9.576, 22.197], [3.827, 5.731, 21.715], [7.424, 0.103, 19.315], [3.778, 0.545, 18.594], [3.379, 0.873, 15.702], [7.319, 1.741, 23.295], [9.078, 8.137, 23.726], [5.053, 7.346, 19.41], [9.406, 2.213, 15.486], [7.004, 5.591, 12.559], [10.133, 6.699, 16.335], [7.002, 6.096, 14.782], [10.522, 4.962, 17.864], [7.902, 7.281, 17.001], [4.992, 10.273, 14.106], [9.05, 9.65, 20.07], [3.193, 5.66, 17.402], [0.905, 8.858, 13.415], [7.372, 10.037, 14.298], [7.87, 3.144, 12.206], [4.199, 5.298, 19.307], [9.356, 9.371, 12.519], [1.171, 5.137, 15.629], [3.529, 7.181, 15.748], [8.716, 1.769, 19.271], [9.278, 1.51, 12.954], [9.537, 0.254, 10.667], [1.02, 8.304, 15.677], [7.344, 3.506, 14.406]]}, "notes_on_the_results": {"known_limit": "Where our DFT code holds a lanthanide's 4f shell in the core, it uses pslibrary's PAW files with an added f projector. That projector was set by agreement with VASP, so a repeat in VASP isn't wholly independent. "}, "run_times": ["melt and quench of 2 cells with the learned potential PET-MAD, 64 runs (164 atoms): 2,054 to 5,279 s each on 4 vCPUs (AMD EPYC, Intel Xeon).", "r²SCAN relaxation in VASP, 128 runs (164 atoms): 1,186 to 5,922 s each on 16 vCPUs (AMD EPYC, Intel Xeon).", "HSE06 single point in VASP, 4 runs (164 atoms): 1,214 to 2,394 s each on 16 vCPUs (AMD EPYC)."]}